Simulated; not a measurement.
{"formula": "Nb4GeC2N", "space_group": "P-6m2", "property": "Bader charges", "method": {"name": "r²SCAN, with Bader's analysis of the density", "program": "our DFT code", "known_error": "In our tests on over 100 crystals, our DFT code's and VASP's mean charges of an element differed by 0.01 e in the median, and by about 0.3 e at most, in perchlorates, where our DFT code's match a calculation with all the electrons."}, "notes": ["Sites are numbered by element in the order of the structure's list, and are given only where an element's atoms differ by 0.05 e or more.", "A Bader charge is not an oxidation state: in a salt it's usually smaller, and in an alloy it also counts how the atoms share the space.", "Our own script averages the atoms' charges, and gives any maximum of the density on a bond between two like atoms of a non-metal or metalloid to those atoms.", "Electrons between the atoms, as in an electride, count as an atom's unless the density has a maximum there."], "structure": {"cell": {"a": 3.173, "c": 11.752}, "sites": [["Nb", "2g", 0, 0, 0.3778], ["Nb", "2h", "1/3", "2/3", 0.1772], ["Ge", "1a", 0, 0, 0], ["C", "2i", "2/3", "1/3", 0.2749], ["N", "1d", "1/3", "2/3", 0.5]], "relaxed_in": "r²SCAN", "starting_structure": "a calculated one from the Open Quantum Materials Database"}, "values": {"mean_charges_e": {"Nb": 1.58, "Ge": -0.87, "C": -1.9, "N": -1.66}, "charges_of_unlike_sites_e": {"Nb1": 1.78, "Nb2": 1.38}, "mean_basin_volumes_Å3": {"Nb": 12.0, "Ge": 20.0, "C": 11.1, "N": 12.1}}, "ground_state": {"method": "r²SCAN", "program": "our DFT code", "energy_above_hull_meV_per_atom": 65, "magnetic_order": "none"}, "run_times": {"this_property": ["Our DFT code, r²SCAN single point with Bader charges (8 atoms, 1,280 k-points): 25 s on 4 vCPUs (AMD EPYC)."]}}